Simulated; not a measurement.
{"formula": "Ba2MnHfTe5", "space_group": "Cmc2_1", "property": "magnetic ground state among collinear orders", "method": {"name": "r²SCAN+rVV10", "program": "dft", "known_error": "On insulators without a U in our tests, it told rightly whether a magnet has a net moment or is an antiferromagnet in 124 of 135, missed measured ordered moments by 0.4 μB on average, and gave an order to 9 of 22 that really have none. Its competing phases and elements may have used any of our builds. Put on one zero, their energies agreed within 0.13 meV per atom in nine of ten, but about one magnetic run in fifty ended in another state."}, "notes": ["The moments are spins alone, and a site's is that within a sphere whose radius is about 0.4 of its atom's shortest bond.", "The values with spin–orbit coupling rest on a further run, with no atom moved and the spins started along c. All the others leave it out.", "Without a U, the gap in r²SCAN+rVV10 of a compound with moments on an open d shell can be several times too narrow.", "With spin–orbit coupling a gap in r²SCAN+rVV10 is usually too narrow, so it needn't be nearer the real one than the gap without."], "caution": "Some of these results are doubtful; see the notes after them.", "values": {"magnetic_order": "antiferromagnetic", "kind_of_order_is_decided_in_this_method": true, "net_moment_μB_per_formula_unit": 0.0, "site_moments_μB": {"Mn": [4.23, -4.23]}, "with_spin_orbit": {"sizes_of_spin_moments_μB": {"Mn": 4.23}}, "without_it_on_the_same_k_points": {"sizes_of_spin_moments_μB": {"Mn": 4.23}}, "list_of_orders": [{"order": "the ground state's order (spins opposed in all of the Mn–Mn pairs at 4.43 Å, none at 7.44 Å and half at 10.22 Å)", "energy_meV_per_magnetic_atom": -30}, {"order": "spins opposed in all of the Mn–Mn pairs at 4.43 Å, half at 7.44 Å and half at 10.22 Å", "energy_meV_per_magnetic_atom": -30}, {"order": "spins opposed in all of the Mn–Mn pairs at 4.43 Å, all at 7.44 Å and half at 10.22 Å", "energy_meV_per_magnetic_atom": -29}, {"order": "spins opposed in none of the Mn–Mn pairs at 4.43 Å, all at 7.44 Å and none at 10.22 Å", "energy_meV_per_magnetic_atom": -1.9}, {"order": "parallel spins", "energy_meV_per_magnetic_atom": 0}]}, "structure": {"cell": {"a": 4.433, "b": 19.961, "c": 13.895}, "sites": [["Ba", "4a", 0, 0.1248, 0], ["Ba", "4a", 0, 0.1145, 0.3745], ["Mn", "4a", 0, 0.433, 0.1248], ["Hf", "4a", 0, 0.2045, 0.7059], ["Te", "4a", 0, 0.06, 0.735], ["Te", "4a", 0, 0.3018, 0.0601], ["Te", "4a", 0, 0.2879, 0.3434], ["Te", "4a", 0, 0.3469, 0.6902], ["Te", "4a", 0, 0.4998, 0.9605]], "relaxed_in": "r²SCAN+rVV10", "starting_structure": "a calculated one from the Alexandria database"}, "ground_state": {"method": "r²SCAN+rVV10", "program": "dft", "energy_above_hull_meV_per_atom": 38}, "notes_on_the_results": {"notes": ["By their coarse meshes of k-points, the list's energies can be several meV off.", "The crystal's relaxation moved far from the starting structure.", "Spins are opposed in all of the Mn–Mn pairs at 4.43 Å. The spins form alternating (110) layers, 4.3 Å apart.", "This is the lowest state found from 14 collinear starts. The list's distances and energies, per Mn, are from rougher runs with fewer k-points, on one structure close to the final one. With the two compared states relaxed and with the full k-points, this state lies 29 meV per Mn below parallel spins. The list leaves out further states, from −1.5 up. In the list, the state at 0 is a metal.", "The ground state's band edges weren't searched for again with spin–orbit coupling, so its gap with that may be too wide."]}}